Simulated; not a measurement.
{"series": "Cl adatoms on metals' hcp (10-10) faces", "what_changes": "the substrate's metal", "about": "These values are gathered from the members' own records, and the series may have further members that aren't given here. A pair of members is compared in the methods that have both. The methods disagree on it if two put it in opposite orders, each by more than any stated margin, and it's otherwise too close to tell if one is within that margin. Signs are counted likewise. A percentage is null where the mean size is within the margin. Agreement between methods doesn't show that they're right.", "quantities": [{"quantity": "barrier for hopping, in the easiest direction, in eV", "methods_and_checks": ["Plane-wave PAW in the DFT code. Sites and paths were searched on a learned potential that was corrected to each member's first method, and were converged in every semilocal one, while any hybrid's values are single points. A barrier for hopping is the highest saddle on the lowest route that was found from the adatom's lowest site to a copy of it, less that site's energy. On flat faces, mostly of metals, r²SCAN+rVV10's barriers have a median error of 26% against 87 measurements, which misses our mark of 20%."], "members": [{"member": "Co(10-10)", "RPBE": 0.333, "r²SCAN+rVV10": 0.463}, {"member": "Ru(10-10)", "note": "Its own record lists a doubt.", "PBEsol": 0.411, "r²SCAN+rVV10": 0.394, "RPBE": 0.501}], "agreement": {"margin": 0.02, "r²SCAN+rVV10 against RPBE": {"on_each_member's_sign": {"agree": 2, "disagree": 0}, "on_each_pair's_order": {"agree": 0, "disagree": 1}, "mean_difference": 0.0115, "mean_absolute_difference_as_percent_of_the_mean_size": 28.4, "mean_absolute_difference_in_changes_between_members_as_percent_of_their_mean_size": 141.1}}}, {"quantity": "adsorption energy, in eV", "methods_and_checks": ["Plane-wave PAW in the DFT code. Sites and paths were searched on a learned potential that was corrected to each member's first method, and were converged in every semilocal one, while any hybrid's values are single points. An adsorption energy is from the clean slab and the free atom, and is negative where the atom binds. Against 26 measured adsorption energies of metal atoms, nearly all on metals, r²SCAN+rVV10's median error is 26% (0.53 eV; always guessing the measured median gives 15%), and it binds too strongly in 21. That misses our mark of 10%."], "members": [{"member": "Co(10-10)", "RPBE": -3.349, "r²SCAN+rVV10": -3.974}, {"member": "Ru(10-10)", "note": "Its own record lists a doubt.", "PBEsol": -4.232, "r²SCAN+rVV10": -4.117, "RPBE": -3.511}], "agreement": {"margin": 0.02, "all methods": {"on_each_member's_sign": {"agree": 2, "disagree": 0}, "on_each_pair's_order": {"agree": 1, "disagree": 0}}, "r²SCAN+rVV10 against RPBE": {"on_each_member's_sign": {"agree": 2, "disagree": 0}, "on_each_pair's_order": {"agree": 1, "disagree": 0}, "mean_difference": -0.615, "mean_absolute_difference_as_percent_of_the_mean_size": 17.9, "mean_absolute_difference_in_changes_between_members_as_percent_of_their_mean_size": 11.7}}}]}